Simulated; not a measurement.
{"formula": "PtIrO4", "space_group": "P2/m", "property": "magnetic moments under pressure", "method": {"name": "r²SCAN, from cells of slightly less and more volume with the shape and atoms relaxed, at 0 K", "program": "dft", "known_error": "In our tests of r²SCAN on three strongly magnetic metals, the net moment's fall with pressure was within 12% of the measured one in two of them, but three times too small in YFe₂, and in 29 crystals whose d ln m/d ln V was 1 or more, another meta-GGA found no magnetic order in half, and typically differed by a factor of two in the rest."}, "notes": ["The values leave out spin–orbit coupling.", "The remaining notes are on the crystal's structure and ground state.", "Without a U, r²SCAN can turn an insulating oxide or halide with moments into a metal.", "The magnetic orders were compared without spin–orbit coupling, which is strong on Ir, and can change which is lowest.", "r²SCAN can give a metal moments that are too large, or that the real one lacks, and can choose the wrong order."], "structure": {"cell": {"a": 4.439, "b": 3.166, "c": 4.579, "beta": 90.16}, "sites": [["Pt", "1a", 0, 0, 0], ["Ir", "1h", 0.5, 0.5, 0.5], ["O", "2m", 0.2865, 0, 0.6658], ["O", "2n", 0.2254, 0.5, 0.1645]], "relaxed_in": "r²SCAN", "starting_structure": "a calculated one from the Open Quantum Materials Database"}, "values": {"log_moment_slope_with_log_volume": 1.5, "hydrostatic_bulk_modulus_GPa": 239}, "ground_state": {"method": "r²SCAN", "program": "dft", "energy_above_hull_meV_per_atom": 24, "magnetic_order": "antiferromagnetic"}, "notes_on_the_results": {"notes": ["With 2% less and more volume (steps of 0.02 in ln V), and the shape and atoms relaxed, in the same magnetic order, the pressure changes by +4.94 and −4.60 GPa, which is a bulk modulus of 239 GPa. Each 1% of volume changes a by 0.59%, b by 0.22% and c by 0.19%, and the angles too.", "The integral of the spin density's size, which is 0.15 μB per atom, changes by −2.88% when squeezed and by +3.14% when stretched, so d ln m/d ln V is 1.50.", "The remaining notes are on the crystal's structure and ground state.", "Spin–orbit coupling takes the ground state's density of states at the Fermi level from 0.25 to 0.17 per eV per atom."]}, "run_times": {"this_property": ["r²SCAN relaxation in a fixed cell, 7 runs (12 atoms, 702 k-points, spin-polarised): from 25 s (1 step) to 61 s (4 steps) on 16 vCPUs (AMD EPYC), summing to 5.4 min."]}}